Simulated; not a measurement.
{"guest": "Zn", "face": "NiSi(010)", "about": "Zn in place of Ni, from the face inwards. That bears on whether it gathers at the face of a growing film of NiSi, or is buried in it. The face was cut from the crystal with a = 5.16, b = 3.36, c = 5.60 Å, with Ni and Si outermost.", "method": "Plane-wave PAW DFT in VASP 6.6.1, with its usual datasets at 450 eV. rev-vdW-DF2 made the structures, from the proposals of the learned potential PET-MAD. RPBE, BEEF-vdW and r²SCAN+rVV10 are single points on those, with all lengths scaled to each one's own lattice. The face is an ideal one, in a small cell with no other defect, and energies are electronic unless they say otherwise. The slab is Ni28Si28, 10.0 Å thick with its lowest 16 atoms held, in a cell of 0.58 nm² by 23.6 Å. Its k-mesh is 3×3 for structures and 5×5 for energies, which are extrapolated from a Gaussian smearing of 0.2 eV, and have a dipole correction. The slab's runs have no spin, and each state was tested for a magnet from one start in rev-vdW-DF2. Against rev-vdW-DF2's, lengths are +1.0% in RPBE, +0.5% in BEEF-vdW, -0.8% in r²SCAN+rVV10. The guest is counted from solid Zn, and the atom that it replaces from ferromagnetic solid Ni, which needn't be in equilibrium with this compound.", "search": "One Ni atom was replaced in each of 4 of its planes. At each site, PET-MAD relaxed 32 starts up to 1.5 Å off the site, and DFT the lowest one or two that stayed within 2.4 Å of it and left the other atoms on theirs. Any structure in which whole planes of the film had slid was set aside, even if lower, since these values are for the unfaulted film. The guest may be lower between the atoms, on top of the face, or where a neighbour has filled the site, none of which is sought here, and nor is any barrier.", "known_errors": ["Our check against measurements, mostly quoted ones, had only lone atoms in pure metals, with no halogen and only two on a lattice site. It added the interstitials' zero-point energies. For the deepest H's energy against the enthalpy of solution in the bulk, in 14 cases (H), rev-vdW-DF2 was off by a mean 0.11 eV (24% of their mean size), and by 21% in the changes between them, which met our mark. The first figure is 42% in RPBE, 52% in BEEF-vdW and 23% in r²SCAN+rVV10. For the face's state against the deepest, beside the enthalpy of segregation, in 15 cases (C, S, Si and H), rev-vdW-DF2 was off by a mean 0.29 eV (23% of their mean size), and by 56% in the changes between them, which missed our mark. The first figure is 25% in RPBE, 25% in BEEF-vdW and 30% in r²SCAN+rVV10. Those on a lattice site were off by 0.70 eV (50%) and 0.75 eV (79%), against measurements that we had marked beforehand as weak.", "In random samples, the differences between a case's states and tops moved by a mean 0.01 eV (1% of their mean size) and at most 0.10 eV, in 174 cases, with two more k-points each way in rev-vdW-DF2. Lone atoms' formation energies then moved by a mean 0.01 eV (1% of their mean size) and at most 0.14 eV, in 171 cases. The Bader charges' grid wasn't tested.", "Our DFT code, a second code with its own datasets, differed on the energies between states and tops by a mean 0.02 eV (1% of their mean size) and at most 0.14 eV, in 122 cases, and in r²SCAN+rVV10 by a mean 0.02 eV (1% of their mean size) and at most 0.15 eV, in 122 cases. It didn't repeat the formation energies.", "On lattice sites, a larger slab moved those differences in rev-vdW-DF2 by a mean 0.11 eV (13% of their mean size) and at most 0.53 eV, in 18 cases, and the formation energies by a mean 0.09 eV (5% of their mean size) and at most 0.59 eV, in 20 cases.", "Between the atoms, a larger slab moved those differences in rev-vdW-DF2 by a mean 0.08 eV (4% of their mean size) and at most 0.37 eV, in 9 cases, and the formation energies by a mean 0.05 eV (4% of their mean size) and at most 0.20 eV, in 9 cases.", "With three times the starts, on the same potential, 1 of 119 states and 1 of 15 tops were new or over 0.05 eV lower."], "sites": [{"site_under_the_outermost_atoms_Å": 0.1, "the_guest_lies": "beside or over the vacancy, rather than in it", "formation_energy_eV": {"rev-vdW-DF2": 0.52, "RPBE": 0.57, "BEEF-vdW": 0.52, "r²SCAN+rVV10": 0.53, "range": "0.05 eV, 9% of their mean size", "signs": "agree"}, "energy_over_that_at_5.0_Å_eV": {"rev-vdW-DF2": -1.55, "RPBE": -1.47, "BEEF-vdW": -1.55, "r²SCAN+rVV10": -1.6, "range": "0.13 eV, 8% of their mean size", "signs": "agree"}, "in_rev-vdW-DF2": {"move_off_the_site_Å": 0.85, "height_over_the_clean_face's_outermost_atoms_Å": 0.51, "nearest_neighbours_Å": {"Ni": [2.44, 2.54], "Si": [2.57, 2.69, 2.71, 2.8]}, "bader_charge_e": 0.24, "largest_move_of_a_film_atom_Å": 0.98, "it_and_its_neighbours_Å": "Zn 0.00 0.00 0.51; Ni -1.44 -1.88 -0.06; Ni 1.74 1.75 -0.09; Si 1.27 0.26 -1.70; Si 0.89 -2.53 0.30; Si -0.37 2.64 0.05; Si -1.82 -0.30 -1.60"}}, {"site_under_the_outermost_atoms_Å": 1.6, "the_guest_lies": "in the site", "formation_energy_eV": {"rev-vdW-DF2": 1.81, "RPBE": 1.83, "BEEF-vdW": 1.83, "r²SCAN+rVV10": 1.88, "range": "0.07 eV, 4% of their mean size", "signs": "agree"}, "energy_over_that_at_5.0_Å_eV": {"rev-vdW-DF2": -0.26, "RPBE": -0.21, "BEEF-vdW": -0.23, "r²SCAN+rVV10": -0.25, "range": "0.05 eV, 21% of their mean size", "signs": "agree"}, "in_rev-vdW-DF2": {"move_off_the_site_Å": 0.19, "height_over_the_clean_face's_outermost_atoms_Å": -1.48, "nearest_neighbours_Å": {"Si": [2.42, 2.49, 2.52, 2.53, 2.54, 2.57], "Ni": [2.51, 2.58, 2.69, 2.74]}, "bader_charge_e": 0.06, "largest_move_of_a_film_atom_Å": 0.35, "it_and_its_neighbours_Å": "Zn 0.00 0.00 -1.48; Si -2.41 -0.26 -1.58; Si 0.40 -1.75 0.24; Ni -1.61 1.30 -0.06; Si 0.29 -1.71 -3.31; Si 0.68 1.54 -3.37; Si 2.34 -0.97 -1.58; Si 0.76 1.70 0.29; Ni 2.20 1.33 -1.62; Ni -1.24 -2.38 -1.59; Ni -1.61 1.28 -3.28"}}, {"site_under_the_outermost_atoms_Å": 3.3, "the_guest_lies": "in the site", "formation_energy_eV": {"rev-vdW-DF2": 2.01, "RPBE": 1.99, "BEEF-vdW": 2.02, "r²SCAN+rVV10": 2.07, "range": "0.08 eV, 4% of their mean size", "signs": "agree"}, "energy_over_that_at_5.0_Å_eV": {"rev-vdW-DF2": -0.06, "RPBE": -0.05, "BEEF-vdW": -0.05, "r²SCAN+rVV10": -0.07, "range": "0.02 eV, of values near zero", "signs": "agree"}, "in_rev-vdW-DF2": {"move_off_the_site_Å": 0.11, "height_over_the_clean_face's_outermost_atoms_Å": -3.25, "nearest_neighbours_Å": {"Si": [2.39, 2.47, 2.5, 2.5, 2.52, 2.56], "Ni": [2.6, 2.65, 2.66, 2.67]}, "bader_charge_e": 0.08, "largest_move_of_a_film_atom_Å": 0.2, "it_and_its_neighbours_Å": "Zn 0.00 0.00 -3.25; Si 2.38 0.28 -3.26; Si -0.35 1.71 -5.01; Si -0.70 -1.59 -5.04; Si -0.72 -1.59 -1.46; Si -0.32 1.75 -1.46; Si -2.38 0.95 -3.27; Ni -2.23 -1.34 -3.28; Ni 1.60 -1.31 -1.60; Ni 1.59 -1.31 -4.94; Ni 1.20 2.39 -3.28"}}, {"site_under_the_outermost_atoms_Å": 5.0, "the_guest_lies": "in the site", "formation_energy_eV": {"rev-vdW-DF2": 2.07, "RPBE": 2.04, "BEEF-vdW": 2.07, "r²SCAN+rVV10": 2.13, "range": "0.09 eV, 4% of their mean size", "signs": "agree"}, "in_rev-vdW-DF2": {"move_off_the_site_Å": 0.09, "height_over_the_clean_face's_outermost_atoms_Å": -4.93, "nearest_neighbours_Å": {"Si": [2.4, 2.49, 2.49, 2.49, 2.5, 2.54], "Ni": [2.61, 2.63, 2.65, 2.65]}, "bader_charge_e": 0.07, "largest_move_of_a_film_atom_Å": 0.18, "it_and_its_neighbours_Å": "Zn 0.00 0.00 -4.93; Si -2.38 -0.29 -4.94; Si 0.34 -1.71 -3.16; Si 0.69 1.59 -6.73; Si 0.35 -1.71 -6.72; Si 0.72 1.59 -3.15; Si 2.36 -0.94 -4.94; Ni 2.23 1.35 -4.94; Ni -1.59 1.31 -3.30; Ni -1.59 1.31 -6.59; Ni -1.19 -2.37 -4.94"}}], "doubts": ["Some of these results are doubtful; see the notes after them."], "notes_on_the_results": {"doubts": ["The state at 1.6 Å isn't the lowest that was found. A structure with one of the film's atoms moved by over 1.5 Å lies 0.53 eV lower, in rev-vdW-DF2 on the structures' mesh, and such structures weren't sought for themselves."]}, "run_times": ["rev-vdW-DF2 single points on a crystal at several volumes in VASP, 3 runs (1 to 8 atoms): 356 to 1,259 s each on 16 vCPUs (AMD EPYC).", "RPBE single points on a crystal at several volumes in VASP, 3 runs (1 to 8 atoms): 41 to 200 s each on 16 vCPUs (AMD EPYC).", "BEEF-vdW single points on a crystal at several volumes in VASP, 3 runs (1 to 8 atoms): 263 to 592 s each on 16 vCPUs (AMD EPYC, Intel Xeon).", "r²SCAN+rVV10 single points on a crystal at several volumes in VASP, 3 runs (1 to 8 atoms): 106 to 719 s each on 16 vCPUs (AMD EPYC).", "a search with the learned potential PET-MAD, 5 runs (56 atoms): 34 to 93 s each on 16 vCPUs (AMD EPYC, Intel Xeon).", "rev-vdW-DF2 relaxation of a slab in VASP, with the learned potential PET-MAD choosing the steps, 8 runs (56 atoms): 322 to 662 s each on 16 vCPUs (AMD EPYC, Intel Xeon).", "rev-vdW-DF2 single point on a slab in VASP, with Bader's charges by critic2, 5 runs (56 atoms): 344 to 591 s each on 16 vCPUs (AMD EPYC).", "RPBE, BEEF-vdW and r²SCAN+rVV10 single points on a slab in VASP, 5 runs (56 atoms): 2,472 to 4,429 s each on 16 vCPUs (AMD EPYC, Intel Xeon).", "rev-vdW-DF2 test for spin in VASP, 5 runs (56 atoms): 1,287 to 4,432 s each on 16 vCPUs (AMD EPYC)."]}